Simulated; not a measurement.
{"material": "amorphous Hf₀.₇Nd₀.₃O₁.₃₅N₀.₃₄ on 4H-SiC", "family": "amorphous insulators on GaN and silicon carbide", "design": {"channel": "4H-SiC", "host": "Hf", "guest": "Nd", "share": 0.3, "nitrogen": 0.2}, "what": "one cell of amorphous Hf₀.₇Nd₀.₃O₁.₃₅N₀.₃₄", "formula": "Hf26Nd11N13O49", "method": "Quenched from the melt with the learned potential PET-MAD, which also gave the vibrations, and relaxed with its cell in r²SCAN (our DFT code). The gap with vibrations is from one snapshot, so its difference from the gap at rest is noisy. A gap is at Γ. It passes over one filled level for every 20 anions, and up to as many empty ones that are spread over fewer than ten atoms. The optical permittivity is from r²SCAN in VASP.", "check_against_measurements": {"summary": "Barriers for holes were compared with 18 photoemission values from three groups, mostly of simple oxides on GaN. A change of insulator within one group's values was 0.63 eV off, against 1.03 eV for predicting no change, but among the metal oxides alone it was hardly better than predicting no change. Barriers for electrons failed the same check (1.6 eV off, no better than no change), and oxynitrides, the interface's own dipole and the other properties are unchecked.", "properties": {"barrier for holes": {"bar": "missed, with an error in a change of 0.63 eV, where 0.5 was allowed and predicting no change gives 1.03", "least_change_taken_as_resolved": "0.65 eV"}}, "failed": {"barrier for electrons": "an error in a change of 1.63 eV, against a bar of 0.50 and 1.60 for predicting no change"}}, "known_limit": "Against 12 measured cases on GaN and SiC, ten of this method's conduction edges were within about 0.8 eV, as often high as low. MgO's was about 3 eV too low, and that of an oxide of Al and Ti 1.5 eV too high. So a change in the barrier for electrons between insulators was no better than predicting none. Where our DFT code holds a lanthanide's 4f shell in the core, it uses pslibrary's PAW files with an added f projector. That projector was set by agreement with VASP, so a repeat in VASP isn't wholly independent.", "caveats": ["The learned potential treated Nd as La. DFT has Nd with its 4f shell in the core, so the edges leave out any 4f levels.", "By our own rule, a cell is partly crystallised if its cations' strongest Bragg peak is over half a perfect crystal's. Glassy ones have 0.15 to 0.4 of it, and some lie between.", "The hybrid's gaps of these glasses can miss those of real films by about 2 eV either way. Silica's is 9.9 eV against a measured 8.9 (Afanas'ev and Stesmans, 2000), and MgO's barriers on GaN are 2.3 eV for holes and 0.1 for electrons, against a measured 1.2 and 2.8 (Supardan and colleagues, 2019)."], "quench_ps": 13.8, "partly_crystallised": false, "density_g_cm3": 8.257, "optical_permittivity_zz": 4.537, "gap_ev": {"r2scan": 3.534, "hse06": 4.36, "dielectric_dependent_pbe0": 4.862, "dielectric_dependent_pbe0_with_vibrations": 4.641}, "cations": {"Hf": {"anions_around": 5.923, "median_bond_angstrom": 2.098}, "Nd": {"anions_around": 6.364, "median_bond_angstrom": 2.433}}, "largest_force_left_ev_angstrom": 0.018, "structure_from_learned_potential": {"lattice_angstrom": [[11.384, 0.0, 0.0], [0.0, 11.384, 0.0], [0.0, 0.0, 11.384]], "sites_fractional": [["O", 0.8447, 0.2613, 0.7307], ["Hf", 0.0709, 0.2139, 0.1175], ["Hf", 0.2158, 0.3416, 0.6374], ["Hf", 0.9116, 0.424, 0.226], ["O", 0.8303, 0.5529, 0.6233], ["O", 0.5669, 0.7945, 0.3476], ["O", 0.0193, 0.6908, 0.5117], ["Hf", 0.9628, 0.6726, 0.345], ["Hf", 0.368, 0.5206, 0.7802], ["Nd", 0.9332, 0.3714, 0.5415], ["O", 0.5147, 0.2462, 0.9741], ["N", 0.3176, 0.3484, 0.7904], ["Hf", 0.2246, 0.2096, 0.8597], ["Hf", 0.8663, 0.7607, 0.1051], ["O", 0.7583, 0.6961, 0.98], ["O", 0.648, 0.1441, 0.1618], ["O", 0.9242, 0.021, 0.7807], ["O", 0.5988, 0.4827, 0.0687], ["Hf", 0.7164, 0.5401, 0.4751], ["N", 0.6828, 0.8652, 0.129], ["Hf", 0.7652, 0.0195, 0.1844], ["Hf", 0.6397, 0.5759, 0.9283], ["O", 0.1436, 0.3725, 0.4756], ["O", 0.6978, 0.3635, 0.5181], ["N", 0.2802, 0.6346, 0.8828], ["Nd", 0.9412, 0.4016, 0.8815], ["O", 0.689, 0.0338, 0.8962], ["Nd", 0.615, 0.2193, 0.3619], ["O", 0.235, 0.8655, 0.7481], ["Hf", 0.5114, 0.0888, 0.8782], ["N", 0.7472, 0.0387, 0.3598], ["O", 0.7966, 0.7007, 0.4401], ["Nd", 0.0527, 0.8726, 0.8852], ["O", 0.0018, 0.7383, 0.7438], ["O", 0.9437, 0.1564, 0.5475], ["N", 0.3533, 0.9155, 0.2365], ["N", 0.184, 0.0191, 0.4056], ["Hf", 0.0083, 0.1675, 0.7157], ["O", 0.4096, 0.7023, 0.6952], ["O", 0.8791, 0.4994, 0.3913], ["N", 0.1897, 0.1562, 0.6786], ["Nd", 0.3244, 0.0061, 0.6214], ["Hf", 0.6768, 0.8592, 0.9406], ["O", 0.2102, 0.2888, 0.0162], ["O", 0.485, 0.9174, 0.0016], ["O", 0.4326, 0.1436, 0.4252], ["Hf", 0.2029, 0.4188, 0.3224], ["O", 0.8825, 0.8348, 0.2734], ["O", 0.4503, 0.6775, 0.1445], ["Hf", 0.5808, 0.7817, 0.6884], ["O", 0.7792, 0.2564, 0.9636], ["N", 0.0333, 0.1821, 0.9092], ["Nd", 0.434, 0.6483, 0.4775], ["N", 0.3309, 0.0744, 0.8968], ["O", 0.5809, 0.5394, 0.3584], ["O", 0.3314, 0.468, 0.1223], ["O", 0.0212, 0.7289, 0.0258], ["N", 0.0599, 0.3613, 0.7109], ["O", 0.3454, 0.5203, 0.3441], ["Hf", 0.3658, 0.7984, 0.8582], ["N", 0.2415, 0.2649, 0.2447], ["O", 0.8546, 0.893, 0.5411], ["O", 0.1654, 0.0593, 0.1295], ["O", 0.6135, 0.8963, 0.5555], ["O", 0.5503, 0.7319, 0.8798], ["Hf", 0.7214, 0.8649, 0.4127], ["Hf", 0.4826, 0.5142, 0.2116], ["Hf", 0.656, 0.3003, 0.0795], ["Nd", 0.75, 0.02, 0.6695], ["N", 0.9156, 0.105, 0.1274], ["Hf", 0.8691, 0.7306, 0.6301], ["Nd", 0.6553, 0.3406, 0.73], ["O", 0.609, 0.6382, 0.5809], ["Hf", 0.5114, 0.8324, 0.1871], ["O", 0.2946, 0.5144, 0.6155], ["Hf", 0.2262, 0.8592, 0.3483], ["O", 0.7566, 0.472, 0.8622], ["Hf", 0.3115, 0.9921, 0.0626], ["O", 0.5637, 0.1556, 0.7263], ["O", 0.291, 0.7998, 0.4984], ["Hf", 0.3116, 0.1086, 0.3075], ["N", 0.7433, 0.8138, 0.7534], ["O", 0.508, 0.3331, 0.2128], ["O", 0.9922, 0.38, 0.076], ["O", 0.4025, 0.1228, 0.1494], ["O", 0.2479, 0.8391, 0.9945], ["O", 0.1098, 0.754, 0.2755], ["Nd", 0.1742, 0.6917, 0.6447], ["O", 0.0758, 0.5247, 0.2681], ["O", 0.4817, 0.9242, 0.761], ["O", 0.8632, 0.9135, 0.9891], ["Hf", 0.8719, 0.1033, 0.9501], ["Nd", 0.9787, 0.0682, 0.3766], ["Hf", 0.363, 0.2909, 0.1023], ["O", 0.9983, 0.2769, 0.2883], ["O", 0.8736, 0.6062, 0.1905], ["O", 0.5384, 0.4992, 0.8032], ["O", 0.7528, 0.3517, 0.2218], ["Nd", 0.2063, 0.6445, 0.0796]]}, "structure_after_r2scan": {"lattice_angstrom": [[11.256, -0.101, 0.477], [-0.101, 11.126, 0.064], [0.477, 0.064, 11.573]], "sites_fractional": [["O", 0.8425, 0.2511, 0.7346], ["Hf", 0.0588, 0.2121, 0.1065], ["Hf", 0.2227, 0.3441, 0.6271], ["Hf", 0.9085, 0.4233, 0.2235], ["O", 0.8353, 0.5529, 0.6158], ["O", 0.5691, 0.8084, 0.3545], ["O", 0.0653, 0.7161, 0.4719], ["Hf", 0.9697, 0.6753, 0.3338], ["Hf", 0.3686, 0.5232, 0.7719], ["Nd", 0.9377, 0.3742, 0.5478], ["O", 0.5192, 0.241, 0.9805], ["N", 0.32, 0.3474, 0.774], ["Hf", 0.2292, 0.2092, 0.8586], ["Hf", 0.8514, 0.7585, 0.1018], ["O", 0.7433, 0.6925, 0.9863], ["O", 0.6403, 0.1349, 0.1795], ["O", 0.9332, 0.014, 0.7752], ["O", 0.5953, 0.4708, 0.0691], ["Hf", 0.7229, 0.5387, 0.4734], ["N", 0.6801, 0.8721, 0.1231], ["Hf", 0.768, 0.0153, 0.1948], ["Hf", 0.6308, 0.5705, 0.9285], ["O", 0.1423, 0.3888, 0.4749], ["O", 0.6987, 0.3601, 0.524], ["N", 0.2728, 0.6275, 0.8833], ["Nd", 0.9355, 0.3924, 0.8791], ["O", 0.6921, 0.0325, 0.8888], ["Nd", 0.6163, 0.2212, 0.3699], ["O", 0.2318, 0.8618, 0.7481], ["Hf", 0.5081, 0.0847, 0.8821], ["N", 0.75, 0.0502, 0.3702], ["O", 0.8116, 0.7062, 0.4412], ["Nd", 0.0472, 0.8584, 0.873], ["O", 0.0024, 0.7345, 0.7267], ["O", 0.9492, 0.1593, 0.5497], ["N", 0.3387, 0.9067, 0.2437], ["N", 0.1706, 0.0097, 0.411], ["Hf", 0.0204, 0.1639, 0.7084], ["O", 0.41, 0.7038, 0.6921], ["O", 0.8893, 0.4952, 0.3907], ["N", 0.2018, 0.1541, 0.6734], ["Nd", 0.3423, 0.0035, 0.6115], ["Hf", 0.6677, 0.858, 0.9439], ["O", 0.2182, 0.2856, 0.0182], ["O", 0.4844, 0.9202, 0.0044], ["O", 0.4272, 0.1241, 0.4365], ["Hf", 0.2109, 0.4307, 0.3167], ["O", 0.8668, 0.8509, 0.2616], ["O", 0.4793, 0.6767, 0.1527], ["Hf", 0.5808, 0.7828, 0.6944], ["O", 0.7831, 0.2572, 0.9685], ["N", 0.036, 0.1835, 0.9031], ["Nd", 0.4478, 0.6593, 0.4775], ["N", 0.3258, 0.0715, 0.908], ["O", 0.5916, 0.5378, 0.3614], ["O", 0.3266, 0.4707, 0.1477], ["O", 0.0046, 0.7109, 0.0099], ["N", 0.0614, 0.3607, 0.7048], ["O", 0.351, 0.5331, 0.358], ["Hf", 0.3529, 0.7988, 0.8585], ["N", 0.2486, 0.2632, 0.2643], ["O", 0.8621, 0.9012, 0.5365], ["O", 0.1509, 0.0622, 0.1438], ["O", 0.6146, 0.9077, 0.5668], ["O", 0.5425, 0.7314, 0.8786], ["Hf", 0.7249, 0.8729, 0.4242], ["Hf", 0.4883, 0.5122, 0.2243], ["Hf", 0.6519, 0.29, 0.0883], ["Nd", 0.7596, 0.0317, 0.6722], ["N", 0.9058, 0.1071, 0.1141], ["Hf", 0.867, 0.7369, 0.6293], ["Nd", 0.6589, 0.3426, 0.731], ["O", 0.6164, 0.6456, 0.5777], ["Hf", 0.5098, 0.8391, 0.1976], ["O", 0.3002, 0.5221, 0.6101], ["Hf", 0.205, 0.8436, 0.363], ["O", 0.7565, 0.4748, 0.8569], ["Hf", 0.2964, 0.9847, 0.0746], ["O", 0.5739, 0.154, 0.7286], ["O", 0.3047, 0.8099, 0.4996], ["Hf", 0.3107, 0.0999, 0.317], ["N", 0.746, 0.8109, 0.7505], ["O", 0.5034, 0.3265, 0.2241], ["O", 0.9932, 0.3912, 0.068], ["O", 0.3941, 0.1153, 0.1506], ["O", 0.2323, 0.8348, 0.997], ["O", 0.1047, 0.7668, 0.2425], ["Nd", 0.183, 0.6952, 0.6347], ["O", 0.0809, 0.5289, 0.2548], ["O", 0.4765, 0.9253, 0.7636], ["O", 0.8673, 0.9082, 0.9809], ["Hf", 0.8701, 0.0976, 0.9428], ["Nd", 0.9786, 0.075, 0.3761], ["Hf", 0.3594, 0.2889, 0.1138], ["O", 0.9923, 0.2709, 0.2759], ["O", 0.8693, 0.6084, 0.1973], ["O", 0.5362, 0.4972, 0.8046], ["O", 0.7475, 0.3505, 0.225], ["Nd", 0.1766, 0.6377, 0.0766]]}, "run_times": ["r²SCAN and HSE06 on the channel's crystal in our DFT code (8 atoms): 8 s on 16 vCPUs (Intel Xeon).", "melt, quench and vibrations of the glass with PET-MAD, 6 runs (99 atoms): 1,152 to 2,224 s each on 4 vCPUs (AMD EPYC, Intel Xeon).", "r²SCAN relaxation of the glass in our DFT code, 6 runs (99 atoms): 257 to 959 s each on 16 vCPUs (Intel Xeon).", "levels of the glass in our DFT code, once with HSE06 and twice with dielectric-dependent PBE0, 6 runs (99 atoms): 677 to 1,333 s each on 16 vCPUs (Intel Xeon).", "melt and quench of the insulator on the channel with PET-MAD, 10 runs (270 atoms): 769 to 2,527 s each on 16 vCPUs (AMD EPYC, Intel Xeon).", "r²SCAN relaxation of the stack in our DFT code, 10 runs (366 atoms): 341 to 886 s each on 16 vCPUs (Intel Xeon)."]}